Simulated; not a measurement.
{"material": "Ag(001) on B-ended ScB₂(0001) (aluminium diboride structure)", "family": "metal films on borides", "design": {"metal": "Ag(001)", "substrate": "ScB2(0001):B"}, "interface": "Ag(001) on B-ended ScB₂(0001) (aluminium diboride structure)", "metal_structure": "fcc", "model": "A clean film on a clean face, at 0 K. It is strained to a common cell with at least six of its atoms to a layer, and never to a smaller one or a multiple of that, even where the two lattices match, so it usually meets the face at many different sites. The work of adhesion is the work to part them, or twice the metal's surface energy if that is less. The contact angle follows from it by the Young–Dupré equation.", "method": "r²SCAN+rVV10 with PAW at 450 eV, in the DFT code. The learned potential PET-MAD searched for the face's reconstruction and the film's placing, and DFT relaxed the lowest that it found, with the ceramic's lower half held and the film's outer layers rigid. There is no dipole correction. Each material's crystal and surface energy, and an insulator's band edges, were calculated once beforehand, and aren't among this design's timed runs.", "check_against_measurements": {"summary": "The work of adhesion was compared with published wetting, mostly read at second hand (Samsonov 1973, Passerone 2006 and 2007, and others). Nearly all is of liquid drops, whose works were divided by 0.78, the median ratio of the liquids' measured tensions to the calculated surface energies. On 18 pairs, changes were 1.21 J/m² off, against 1.36 for predicting none. All 18 were calculated to wet fully, though 13 were measured at over 90°, perhaps on oxidised faces. Each value is then twice the metal's surface energy, whatever the substrate. With one disputed pair, Cu on TiB₂, the method is no better than predicting no change. The height is unchecked. Those pairs are all on TiB₂, ZrB₂ and HfB₂, so the other borides are unchecked, as are films of Sb, Bi and compounds.", "properties": {"work of adhesion": {"bar": "missed, with an error in a change of 1.21 J/m² where at most 0.45 was allowed, and 55% of signs right where 80% were needed", "least_change_taken_as_resolved": "1.3 J/m²"}}}, "known_limit": "The work to part is the strained film's, while the metal's surface energy is the unstrained one. The contact angle, the cap on the work of adhesion and any interface energy therefore mix the two, and may be biased where the strain changes the film's area by over 5%, as it does in this cell. The size of that bias wasn't calculated.", "warnings": ["This face's ending names its highest atoms, or an ionic crystal's highest cation, which needn't make up its whole outer plane."], "work_of_adhesion_J_per_m2": 2.59, "work_to_part_J_per_m2": 2.99, "work_to_part_before_sides_relax_J_per_m2": 3.09, "work_to_part_by_PET_MAD_J_per_m2": 2.45, "given_back_as_sides_relax_J_per_m2": {"film": 0.06, "ceramic": 0.04}, "contact_angle_degrees": 0, "metal_surface_energy_J_per_m2": 1.29, "ceramic_surface_energy_mean_of_both_faces_J_per_m2": 3.67, "first_layer_above_highest_ceramic_atom_angstrom": 1.99, "first_layer_to_nearest_ceramic_atom": {"Ag–B": {"least_angstrom": 2.35, "mean_angstrom": 2.43, "film_atoms": 10, "film_atoms_near_the_least": 10, "near_means_within_angstrom": 0.35}, "Ag–Sc": {"least_angstrom": 3.5, "mean_angstrom": 3.73, "film_atoms": 10, "film_atoms_near_the_least": 7, "near_means_within_angstrom": 0.35}}, "in_the_top_angstrom_of_a_cell_of_the_bare_face": "2 B", "area_angstrom2": 76.8, "film_principal_strains": [-0.0195, -0.0565], "angle_as_laid_between_film_shortest_in_plane_bond_and_face_shortest_repeat_degrees": 0.0, "k_mesh": [5, 2, 1], "crystals": ["ScB₂ is indexed in P6/mmm, with a = 3.139 Å, c = 3.518 Å, as DFT relaxed it. It started from the Crystallography Open Database's entry 1510831, which PET-MAD relaxed first."], "structure_relaxed_by_PET_MAD": {"cell_angstrom": [[4.709, 2.719, 0.0], [-9.418, 10.875, 0.0], [0.0, 0.0, 28.202]], "elements": ["B", "B", "B", "B", "B", "B", "B", "B", "B", "B", "B", "B", "B", "B", "B", "B", "B", "B", "Sc", "Sc", "Sc", "Sc", "Sc", "Sc", "Sc", "Sc", "Sc", "B", "B", "B", "B", "B", "B", "B", "B", "B", "B", "B", "B", "B", "B", "B", "B", "B", "B", "Sc", "Sc", "Sc", "Sc", "Sc", "Sc", "Sc", "Sc", "Sc", "B", "B", "B", "B", "B", "B", "B", "B", "B", "B", "B", "B", "B", "B", "B", "B", "B", "B", "Sc", "Sc", "Sc", "Sc", "Sc", "Sc", "Sc", "Sc", "Sc", "Ag", "Ag", "Ag", "Ag", "Ag", "Ag", "Ag", "Ag", "Ag", "Ag", "Ag", "Ag", "Ag", "Ag", "Ag", "Ag", "Ag", "Ag", "Ag", "Ag", "Ag", "Ag", "Ag", "Ag", "Ag", "Ag", "Ag", "Ag", "Ag", "Ag", "Ag", "Ag", "Ag", "Ag", "Ag", "Ag", "Ag", "Ag", "Ag", "Ag"], "positions_angstrom": [[-6.291, 9.057, 14.248], [-4.717, 6.339, 14.254], [-3.135, 9.07, 14.247], [1.572, 6.339, 14.254], [-1.569, 6.348, 14.258], [3.15, 3.62, 14.251], [-0.004, 3.62, 14.255], [-4.7, 11.783, 14.243], [1.561, 0.897, 14.25], [-4.699, 9.977, 14.249], [-3.132, 7.256, 14.253], [-6.289, 7.252, 14.248], [-1.566, 4.527, 14.257], [-0.004, 7.255, 14.257], [0.0, 1.803, 14.25], [1.576, 4.535, 14.256], [-7.856, 9.962, 14.246], [3.152, 1.816, 14.25], [-6.279, 10.877, 12.572], [-4.708, 8.156, 12.572], [-3.139, 10.876, 12.55], [-3.136, 5.435, 12.574], [-1.571, 8.161, 12.56], [-1.566, 2.714, 12.564], [-0.001, 5.443, 12.572], [4.711, 2.717, 12.552], [1.57, 2.723, 12.573], [-6.276, 9.061, 10.763], [-4.706, 6.342, 10.765], [-3.138, 9.059, 10.764], [-3.138, 3.623, 10.767], [-1.568, 6.341, 10.766], [3.14, 3.623, 10.764], [0.002, 3.623, 10.766], [-4.708, 11.779, 10.763], [1.572, 0.905, 10.763], [-4.709, 9.967, 10.763], [-3.139, 7.248, 10.766], [-6.277, 7.248, 10.765], [-1.569, 4.53, 10.768], [0.002, 7.248, 10.767], [0.002, 1.812, 10.766], [1.57, 4.529, 10.766], [-7.847, 9.968, 10.764], [3.14, 1.81, 10.763], [-6.279, 10.875, 9.002], [-4.709, 8.156, 9.002], [-3.139, 10.875, 9.002], [-3.139, 5.438, 9.002], [-1.57, 8.156, 9.002], [-1.57, 2.719, 9.002], [-0.0, 5.438, 9.002], [0.0, 0.0, 9.002], [1.57, 2.719, 9.002], [-6.278, 9.063, 7.219], [-4.709, 6.344, 7.219], [-3.139, 9.063, 7.219], [-3.139, 3.625, 7.219], [-1.569, 6.344, 7.219], [3.14, 3.625, 7.219], [0.0, 3.625, 7.219], [-4.709, 11.782, 7.219], [1.57, 0.907, 7.219], [-4.71, 9.969, 7.218], [-3.14, 7.25, 7.218], [-1.57, 9.969, 7.218], [-1.57, 4.531, 7.218], [-0.001, 7.25, 7.218], [-0.001, 1.812, 7.218], [1.569, 4.531, 7.218], [-7.849, 9.969, 7.218], [3.139, 1.812, 7.218], [-6.279, 10.875, 5.5], [-4.709, 8.156, 5.5], [-3.139, 10.875, 5.5], [-3.139, 5.437, 5.5], [-1.57, 8.156, 5.5], [-1.57, 2.718, 5.5], [-0.0, 5.437, 5.5], [-4.709, 13.594, 5.5], [1.57, 2.718, 5.5], [-1.125, 7.396, 16.35], [-2.523, 9.791, 16.398], [-3.91, 12.179, 16.414], [-5.272, 14.584, 16.387], [-6.682, 16.974, 16.321], [1.353, 8.544, 16.207], [-0.089, 11.014, 16.091], [-6.277, 10.843, 16.084], [-7.72, 13.388, 16.118], [-9.165, 15.838, 16.246], [-1.555, 5.394, 18.464], [-2.97, 7.841, 18.469], [-4.398, 10.277, 18.474], [-5.804, 12.729, 18.472], [-7.207, 15.177, 18.468], [0.804, 6.755, 18.464], [-0.592, 9.215, 18.469], [-2.01, 11.655, 18.472], [-3.416, 14.104, 18.472], [-4.834, 16.549, 18.467], [-1.074, 7.301, 20.664], [-2.487, 9.748, 20.664], [-3.9, 12.194, 20.664], [-5.312, 14.642, 20.664], [-6.725, 17.088, 20.664], [1.281, 8.66, 20.664], [-0.132, 11.107, 20.664], [-6.254, 10.835, 20.664], [-7.667, 13.282, 20.664], [-9.08, 15.729, 20.664], [-1.545, 5.397, 22.702], [-2.958, 7.844, 22.702], [-4.37, 10.291, 22.702], [-5.783, 12.738, 22.702], [-7.196, 15.185, 22.702], [0.81, 6.757, 22.702], [-0.603, 9.204, 22.702], [-2.016, 11.651, 22.702], [-3.429, 14.098, 22.702], [-4.841, 16.545, 22.702]]}, "structure_relaxed_by_DFT": {"cell_angstrom": [[4.709, 2.719, 0.0], [-9.418, 10.875, 0.0], [0.0, 0.0, 28.202]], "elements": ["B", "B", "B", "B", "B", "B", "B", "B", "B", "B", "B", "B", "B", "B", "B", "B", "B", "B", "Sc", "Sc", "Sc", "Sc", "Sc", "Sc", "Sc", "Sc", "Sc", "B", "B", "B", "B", "B", "B", "B", "B", "B", "B", "B", "B", "B", "B", "B", "B", "B", "B", "Sc", "Sc", "Sc", "Sc", "Sc", "Sc", "Sc", "Sc", "Sc", "B", "B", "B", "B", "B", "B", "B", "B", "B", "B", "B", "B", "B", "B", "B", "B", "B", "B", "Sc", "Sc", "Sc", "Sc", "Sc", "Sc", "Sc", "Sc", "Sc", "Ag", "Ag", "Ag", "Ag", "Ag", "Ag", "Ag", "Ag", "Ag", "Ag", "Ag", "Ag", "Ag", "Ag", "Ag", "Ag", "Ag", "Ag", "Ag", "Ag", "Ag", "Ag", "Ag", "Ag", "Ag", "Ag", "Ag", "Ag", "Ag", "Ag", "Ag", "Ag", "Ag", "Ag", "Ag", "Ag", "Ag", "Ag", "Ag", "Ag"], "positions_angstrom": [[-6.285, 9.056, 14.193], [-4.715, 6.338, 14.184], [-3.141, 9.061, 14.189], [1.564, 6.34, 14.18], [-1.575, 6.342, 14.18], [3.136, 3.622, 14.186], [-0.008, 3.623, 14.184], [-4.711, 11.78, 14.193], [1.561, 0.903, 14.191], [-4.706, 9.97, 14.193], [-3.136, 7.251, 14.186], [-6.28, 7.25, 14.188], [-1.569, 4.533, 14.179], [-0.0, 7.252, 14.18], [-0.002, 1.811, 14.187], [1.572, 4.535, 14.182], [-7.85, 9.968, 14.192], [3.141, 1.817, 14.191], [-6.281, 10.874, 12.542], [-4.71, 8.153, 12.54], [-3.142, 10.875, 12.532], [-3.14, 5.432, 12.533], [-1.574, 8.16, 12.53], [-1.569, 2.713, 12.532], [-0.004, 5.44, 12.532], [4.709, 2.715, 12.532], [1.566, 2.72, 12.538], [-6.281, 9.062, 10.754], [-4.711, 6.343, 10.753], [-3.143, 9.062, 10.755], [-3.142, 3.623, 10.752], [-1.573, 6.343, 10.753], [3.137, 3.623, 10.754], [-0.003, 3.624, 10.753], [-4.712, 11.78, 10.755], [1.568, 0.905, 10.754], [-4.709, 9.969, 10.754], [-3.139, 7.25, 10.753], [-6.278, 7.252, 10.754], [-1.569, 4.531, 10.752], [0.0, 7.251, 10.752], [0.001, 1.813, 10.754], [1.57, 4.532, 10.752], [-7.847, 9.97, 10.755], [3.14, 1.813, 10.754], [-6.279, 10.875, 9.002], [-4.709, 8.156, 9.002], [-3.139, 10.875, 9.002], [-3.139, 5.438, 9.002], [-1.57, 8.156, 9.002], [-1.57, 2.719, 9.002], [0.0, 5.438, 9.002], [0.0, 0.0, 9.002], [1.57, 2.719, 9.002], [-6.278, 9.063, 7.219], [-4.709, 6.344, 7.219], [-3.139, 9.063, 7.219], [-3.139, 3.625, 7.219], [-1.569, 6.344, 7.219], [3.14, 3.625, 7.219], [0.0, 3.625, 7.219], [-4.709, 11.782, 7.219], [1.57, 0.907, 7.219], [-4.71, 9.969, 7.218], [-3.14, 7.25, 7.218], [-1.57, 9.969, 7.218], [-1.57, 4.531, 7.218], [-0.001, 7.25, 7.218], [-0.001, 1.812, 7.218], [1.569, 4.531, 7.218], [-7.849, 9.969, 7.218], [3.139, 1.812, 7.218], [-6.279, 10.875, 5.5], [-4.709, 8.156, 5.5], [-3.139, 10.875, 5.5], [-3.139, 5.437, 5.5], [-1.57, 8.156, 5.5], [-1.57, 2.718, 5.5], [0.0, 5.437, 5.5], [-4.709, 13.594, 5.5], [1.57, 2.718, 5.5], [-1.167, 7.458, 16.244], [-2.534, 9.826, 16.335], [-3.888, 12.174, 16.363], [-5.252, 14.52, 16.314], [-6.614, 16.909, 16.204], [1.389, 8.468, 16.096], [-0.067, 10.992, 16.063], [-6.267, 10.859, 16.044], [-7.759, 13.425, 16.072], [-9.184, 15.924, 16.126], [-1.543, 5.396, 18.36], [-2.974, 7.831, 18.377], [-4.386, 10.277, 18.397], [-5.803, 12.723, 18.393], [-7.207, 15.178, 18.372], [0.815, 6.759, 18.358], [-0.594, 9.208, 18.38], [-1.996, 11.663, 18.398], [-3.415, 14.107, 18.394], [-4.834, 16.551, 18.37], [-1.076, 7.3, 20.539], [-2.488, 9.747, 20.539], [-3.901, 12.194, 20.539], [-5.314, 14.641, 20.539], [-6.727, 17.088, 20.539], [1.279, 8.659, 20.539], [-0.134, 11.106, 20.539], [-6.256, 10.834, 20.539], [-7.668, 13.281, 20.539], [-9.081, 15.728, 20.539], [-1.546, 5.397, 22.577], [-2.959, 7.844, 22.577], [-4.372, 10.291, 22.577], [-5.785, 12.738, 22.577], [-7.198, 15.184, 22.577], [0.808, 6.756, 22.577], [-0.605, 9.203, 22.577], [-2.017, 11.65, 22.577], [-3.43, 14.097, 22.577], [-4.843, 16.544, 22.577]]}, "work_of_adhesion_is_capped": "The calculated work to part is larger than the metal's own work of cohesion, so the work of adhesion is the latter. The work to part is the interface's, and a margin of under about 0.1 J/m² doesn't settle which would break first.", "run_times": ["search of a film's placings with PET-MAD (121 atoms): 66 s on 16 vCPUs (AMD EPYC).", "r²SCAN+rVV10 relaxation of a slab, 5 runs (40 to 121 atoms): 48 to 190 s each on 16 vCPUs (AMD EPYC)."]}